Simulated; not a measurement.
{"formula": "Ag2InGaO4", "space_group": "P-3m1", "property": "point defect", "of": {"defect": "Ag on In's site"}, "method": {"name": "r²SCAN supercell at one k-point, searched from several starting structures in PBEsol, corrected for its size, and set against HSE06's band edges", "program": "VASP 6.6.1, with our DFT code for the band edges and the permittivity, and pydefect 0.10.1 for the correction", "known_error": "This sort of defect wasn't checked systematically, but donors' levels deeper than 0.1 eV were 0.4 eV from measured ones on average, and anion vacancies' 0.6 eV; formation energies were 0.5 eV off for Schottky and Frenkel pairs, nearly all in halides, and a like calculation of neutral oxygen vacancies was 0.8 eV off."}, "notes": ["Charges from +2 to −4 were calculated, in a supercell of 96 atoms whose images lie 10.8 Å apart. There, at one mean-value k-point, away from Γ, VASP relaxed 21 defect structures with PBEsol, and then, with r²SCAN, the best at each charge that the defect held. A relaxation stops, often at its first step in the second functional, once it is predicted to gain under 4 meV more in the first or 8 meV in the second, and that gain is counted. One that runs out of steps may have up to 50 meV left. The size correction (after Kumagai and Oba) uses a static permittivity of 7.8 to 11.2 by axis.", "Where Ag has a partly filled d or f shell, its levels are less sure, since r²SCAN misplaces such a shell.", "The remaining notes are on the crystal's structure and ground state.", "r²SCAN puts Cu's and Ag's filled d levels too high, so such a compound's gap is typically 0.8 to 1.5 eV too narrow, and can close."], "caution": "Some of these results are doubtful; see the notes after them.", "structure": {"cell": {"a": 3.129, "c": 12.581}, "sites": [["Ag", "2d", "1/3", "2/3", 0.2575], ["In", "1a", 0, 0, 0], ["Ga", "1b", 0, 0, 0.5], ["O", "2d", "1/3", "2/3", 0.0915], ["O", "2d", "1/3", "2/3", 0.4242]], "relaxed_in": "r²SCAN", "starting_structure": "a calculated one from the Open Quantum Materials Database"}, "values": {"host_band_gap_eV": 1.75, "stable_charges": [2, 1, 0, -1], "transition_levels": [{"charges": "+2/+1", "above_valence_band_eV": 0.33, "below_conduction_band_eV": 1.42}, {"charges": "+1/0", "above_valence_band_eV": 0.64, "below_conduction_band_eV": 1.11}, {"charges": "0/-1", "above_valence_band_eV": 1.53, "below_conduction_band_eV": 0.22}], "formation_energy_with_fermi_level_at_valence_band_top_eV": {"+2": 0.08, "+1": 0.41, "0": 1.05, "-1": 2.58, "-2": 4.94}, "formation_energy_with_fermi_level_in_mid_gap_eV": 1.05, "growth_for_these_energies": {"chemical_potentials_from_elements_at_0_K_eV": {"Ag": 0.0, "In": -3.59}, "in_equilibrium_with": ["the phases into which the crystal would decompose, in its place", "elemental Ag", "solid AgInO₂ from the Materials Project", "solid In₂O₃ from the Materials Project"]}, "unpaired_electrons": {"+2": 0, "+1": 1, "0": 2, "-1": 1}, "capture_of_a_carrier": {"charge_before": 1, "captures": "electron", "zero_phonon_line_eV": 1.11, "relaxation_energy_eV": 0.32, "mean_phonon_energy_meV": 54, "huang_rhys_factor": 6.0, "classical_barrier_to_nonradiative_capture_eV": 0.47, "emission_peak_if_radiative_eV": 0.78, "emission_width_at_300_K_eV": 0.35}}, "ground_state": {"method": "r²SCAN", "program": "our DFT code", "energy_above_hull_meV_per_atom": 49, "magnetic_order": "none"}, "notes_on_the_results": {"notes": ["Aligned by the mean electrostatic potential, HSE06's valence-band top lies 0.67 eV below r²SCAN's, and its conduction-band bottom 0.24 eV above r²SCAN's, whose gap is 0.84 eV with the supercell's settings. Unless it is said below, a deep level stays put while those edges move, so its depth changes by that edge's shift.", "At a charge of −1, with one unpaired electron and 44% of the atoms' spin on one Ag, it has 6 O at 2.17 to 2.39 Å, where In had 6 O at 2.14 Å. At a charge of 0, with two unpaired electrons and 35% of the atoms' spin on one Ag, it has 6 O at 2.16 Å, where In had 6 O at 2.14 Å. At a charge of +1, with one unpaired electron and 62% of the atoms' spin on one Ag and two O, it has 6 O at 2.08 to 2.20 Å, where In had 6 O at 2.14 Å. At a charge of +2, it has 6 O at 2.09 Å, where In had 6 O at 2.14 Å.", "By these energies the crystal can't form from O₂ at 1000 K and 1 bar (−1.10 eV for O), so, of the growths that its competing phases allow, the one that needs the least of that gas is taken, whether or not it is the best. These energies put the crystal 49 meV per atom above its competing phases of other formulas, so it is taken as level with them, which narrows the chemical potentials' range or fixes them.", "At a charge of +1 the defect can capture an electron from the conduction-band bottom, which frees 1.11 eV. The atoms then move, by 1.3 amu^½ Å in mass-weighted distance, and give 0.32 eV to phonons, so the emission peaks at 0.78 eV. Of that relaxation, 0.12 eV is the correction for the cell's size, mostly for the ions' polarisation beyond it. The motion and its forces are only those within the cell. By the forces that set off that motion, the phonons' mean energy is 54 meV, and so the Huang–Rhys factor is 6.0. That makes the band 0.31 eV wide at half its height in the cold, and 0.35 eV at 300 K. The two states' parabolas cross 0.47 eV up, which is the classical barrier to capture without light. Any error in HSE06's gap passes into these energies. Stiff modes rule the phonons' mean energy, so the Huang–Rhys factor is a lower bound. In our tests in GaN, this method's emission peaks were 0.15 to 0.9 eV too low.", "At a charge of −2, where it isn't stable, the last carriers may be the band's own, which only so small a cell holds near the defect. The level (+2/+1) lies inside r²SCAN's own valence band, and would leave the gap if it moved with that edge to HSE06's. The level (+1/0) lies inside r²SCAN's own valence band, and would leave the gap if it moved with that edge to HSE06's. The level (0/−1) lies inside r²SCAN's own conduction band, and would leave the gap if it moved with that edge to HSE06's. Each charge's spin was chosen at a k-point that splits degenerate levels, and in PBEsol unless another came close there, so a higher one may be the true one. Only the nearest neighbours are listed, so longer bonds may be left out."]}, "run_times": {"this_property": ["Our DFT code, r²SCAN single point (8 atoms, 144 k-points): 5 s on 4 vCPUs (Intel Xeon 6975P-C).", "Our DFT code, HSE06 single point with band energies (8 atoms, 225 k-points, bands at 2 k-points): 49 s on 16 vCPUs (AMD EPYC).", "Our DFT code, r²SCAN single point with band energies (8 atoms, 225 k-points, bands at 4 k-points): 5 s on 4 vCPUs (Intel Xeon).", "Our DFT code, r²SCAN DFPT Γ-point phonons, permittivity and Born charges with their ground state (8 atoms, 225 k-points, further k-points of its own for the field's response): 2.6 min on 4 vCPUs (Intel Xeon Platinum 8488C).", "pydefect, finite-size charge corrections, 21 runs: 2 to 3 s each on 4 vCPUs, summing to 54 s.", "Its runs, timed or not, include those on the perfect crystal, and any on an element, but not those behind its hull of competing phases."]}}